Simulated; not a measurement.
{"formula": "PdIn", "space_group": "Pm-3m", "property": "phonon spectrum", "method": {"name": "harmonic phonons by finite displacements in r²SCAN", "program": "The DFT code for the forces and phonopy 4.13 for the interpolation, with our own scripts for the force constants and sums", "known_error": "In our tests on crystals that r²SCAN makes metals without moments, the entropy at 298 K was typically 2% from the measured one and at worst 13% too low (13 crystals), the highest optical frequency at Γ, without any longitudinal shift, typically 4% and at worst 14% (14), and the zone's boundary wasn't tested."}, "notes": ["The force constants are from frozen waves at 10 distinct wavevectors, on a superlattice that is at least 13 Å across.", "The electrons are smeared by 0.15 eV, which weakens any anomaly that comes from the Fermi surface.", "The sums over the modes are given whether or not the crystal survives to each temperature, and leave out anharmonicity, thermal expansion and the electrons' part.", "The k-points can move a metal's low modes far: in our tests a denser mesh raised one by half in one metal, and made a large imaginary one real in another.", "An instability that the Fermi surface causes between the calculated wavevectors could be missed, as could a weak one to a uniform strain.", "The Debye temperature is that of a Debye spectrum with the same mean frequency, and can lie far from the usual one, which rests on the sound waves.", "The dispersion's lines are in the reciprocal axes of the conventional cell, and run from Γ up to the wave that doubles the primitive cell. A point with * is interpolated, which is least sure for the lowest branches, and can make a real mode imaginary.", "The remaining notes are on the crystal's structure and ground state.", "A real form can lie above another if it is made at high pressure or temperature. DFT can also misrank two forms, as r²SCAN puts rutile above anatase, and hcp Co above bcc."], "caution": "The crystal's structure or ground state is in some doubt; see the notes after the results.", "structure": {"cell": {"a": 3.267}, "sites": [["Pd", "1a", 0, 0, 0], ["In", "1b", 0.5, 0.5, 0.5]], "relaxed_in": "r²SCAN", "starting_structure": "a calculated one from the Materials Project"}, "values": {"has_imaginary_modes": false, "highest_frequency_cm-1": 169, "optical_frequencies_at_gamma_cm-1": [139, 139, 139], "frequencies_at_zone_boundary_cm-1": {"M": [51, 51, 93, 98, 169, 169], "X": [79, 79, 102, 102, 115, 159], "R": [93, 93, 93, 141, 141, 141]}, "dispersion_cm-1": {"(ζ, 0, 0)": {"ζ = 0": [0, 0, 0, 139, 139, 139], "ζ = 1/8*": [27, 27, 47, 135, 135, 142], "ζ = 1/4": [51, 51, 84, 125, 125, 150], "ζ = 3/8*": [69, 69, 107, 111, 111, 157], "ζ = 1/2": [79, 79, 102, 102, 115, 159]}, "(ζ, ζ, 0)": {"ζ = 0": [0, 0, 0, 139, 139, 139], "ζ = 1/8*": [23, 38, 68, 132, 133, 144], "ζ = 1/4": [32, 68, 91, 115, 138, 154], "ζ = 3/8*": [44, 68, 86, 101, 160, 165], "ζ = 1/2": [51, 51, 93, 98, 169, 169]}, "(ζ, ζ, ζ)": {"ζ = 0": [0, 0, 0, 139, 139, 139], "ζ = 1/8*": [34, 34, 83, 126, 140, 140], "ζ = 1/4": [51, 51, 85, 142, 142, 142], "ζ = 3/8*": [72, 74, 74, 143, 143, 151], "ζ = 1/2": [93, 93, 93, 141, 141, 141]}}, "density_of_states": {"bin_width_cm-1": 10, "percent_of_modes": [0, 0, 1, 2, 5, 8, 11, 11, 8, 4, 5, 5, 6, 6, 7, 11, 9]}, "mean_frequency_cm-1": 103, "mean_frequency_by_element_cm-1": {"Pd": 87, "In": 119}, "debye_temperature_of_the_mean_frequency_K": 198, "widest_gap_cm-1": 0, "zero_point_energy_meV_per_atom": 19.2, "vibrational_free_energy_meV_per_atom": {"50 K": 18, "100 K": 11, "200 K": -19, "298 K": -60, "600 K": -230, "1000 K": -516}, "vibrational_entropy_J_per_K_mol_atoms": {"50 K": 7.9, "100 K": 19.8, "200 K": 35.3, "298 K": 44.9, "600 K": 62.1, "1000 K": 74.8}, "isochoric_heat_capacity_J_per_K_mol_atoms": {"50 K": 13.1, "100 K": 20.5, "200 K": 23.7, "298 K": 24.4, "600 K": 24.8, "1000 K": 24.9}, "isochoric_specific_heat_at_298_K_J_per_g_K": 0.22, "mean_on_site_force_constant_N_per_m": {"Pd": 56, "In": 106}, "rms_displacement_along_one_axis_at_298_K_Å": {"Pd": 0.121, "In": 0.093}, "rms_displacement_along_one_axis_at_0_K_Å": {"Pd": 0.046, "In": 0.039}}, "ground_state": {"method": "r²SCAN", "program": "dft", "energy_above_hull_meV_per_atom": 6, "magnetic_order": "none"}, "notes_on_the_results": {"notes": ["The zone's boundary is listed only where a wave doubles the cell. The softest mode there has 65% of its kinetic energy on Pd and 35% on In. Pd moves furthest.", "The spectrum has no gap wider than 6 cm⁻¹.", "The remaining notes are on the crystal's structure and ground state.", "Another structure of this formula, one built by analogy with a form of PdAl, in space group P2_13, lies 6 meV per atom below the crystal."]}, "run_times": {"this_property": ["r²SCAN single point (2 atoms, 6,912 k-points): 4 s on 4 vCPUs (Intel Xeon).", "r²SCAN single point, 11 runs: from 15 s (2 atoms, 6,912 k-points) to 95 s (8 atoms, 1,728 k-points) on 16 vCPUs, summing to 7.5 min.", "phonopy, phonon spectrum and thermal properties from given force constants (2 atoms): 2 s on 4 vCPUs (AMD EPYC).", "phonopy, phonon density of states from given force constants (2 atoms): 2 s on 4 vCPUs (AMD EPYC).", "phonopy, phonon dispersion from given force constants (2 atoms): 2 s on 4 vCPUs (AMD EPYC).", "Together these used 2.0 vCPU-hours."]}}